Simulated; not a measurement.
{"formula": "MgO", "space_group": "Fm-3m", "property": "an insulator's band gap by Slater's half-occupation idea, a semilocal stand-in for GW", "method": {"name": "the DFT-1/2 method, starting from the crystal as relaxed in r²SCAN", "program": "VASP 6.6.1; Quantum ESPRESSO 7.5 for the free atoms' tabulated potentials", "run_in": "PBEsol-1/2", "in_general": "Ferreira, Marques and Teles's method (2008) adds to PBEsol the change in an atom's potential on losing half an electron, cut off to give the widest gap. It is self-consistent, without spin–orbit coupling. Against Tran and Blaha's measured gaps (2017), ours average 0.3 eV too wide for 32 semiconductors (at worst 1.0), and too narrow for five wide-gap oxides (0.5), seven wide-gap halides (1.0), and copper(I) oxide and halides (0.9). Quantum ESPRESSO's atomic code gives that change in the potential, and VASP the levels. Our own scripts trim the change, add it to the PAW data, choose the shells and radii, and find the band edges.", "caveats": ["Its base functional and its rule for d shells were kept here partly because the alternatives overshot measured gaps further, and this crystal may have been among those compared."]}, "values": {"band_gap_in_PBEsol-1/2_in_eV": 7.32, "excess_of_the_least_direct_gap_over_the_band_gap_in_PBEsol-1/2_in_eV": 0}, "structure": {"cell": {"a": 4.204}, "sites": [["Mg", "4a", 0, 0, 0], ["O", "4b", 0.5, 0.5, 0.5]], "relaxed_in": "r²SCAN", "starting_structure": "a measured one from the Crystallography Open Database"}, "notes_on_the_results": {"notes": ["Band gap in PBEsol-1/2, by VASP, on the structure that r²SCAN gave: 7.32 eV, direct, at Γ.", "In plain PBEsol, the valence top's projection on the atoms' orbitals is 99% O p. Half an electron was taken from O 2p.", "The radius was scanned on a coarser k-mesh, where plain PBEsol gives a gap of 4.68 eV. With O 2p's potential cut off at 1.24, 1.45 and 1.70 Å, the gap is 7.09, 7.32 and 6.85 eV, so 1.41 Å was taken, at the peak of a curve through those.", "With the correction, the projection is 99% O p at the valence top, and 53% Mg s and 47% O s at the conduction bottom. Only 49% of the bottom projects on the atoms' orbitals, so much of it lies outside their spheres, which those shares don't show.", "Band gap in r²SCAN itself, by our DFT code in the ground state: 5.68 eV, direct, at Γ."]}, "run_times": {"this_calculation": ["VASP, PBEsol-1/2 ground state and band-edge search, with the coarser runs that choose the correction (2 atoms, 8×8×8 k-mesh): 74 s on 16 vCPUs (AMD EPYC)."]}}